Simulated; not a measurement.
{"formula": "Rh2Ir", "space_group": "I4/mmm", "property": "electric field gradients and quadrupole couplings", "method": {"name": "r²SCAN", "program": "dft", "known_error": "These runs use's own PAW data, which differ from the ground state's."}, "notes": ["The gradients are for atoms at rest. Vzz is the tensor's principal value of largest size. A coupling is the size of eQVzz/h, for the isotope's tabulated quadrupole moment Q (Stone, IAEA, INDC(NDS)-0833, 2021).", "Spin–orbit coupling is left out, which can move the gradients at and beside Ir. In our tests it moved some heavy elements' by next to nothing, and Bi's in Bi₂Se₃ by over half."], "caution": "Some of these results are doubtful; see the notes after them.", "structure": {"cell": {"a": 2.697, "c": 11.456}, "sites": [["Rh", "4e", 0, 0, 0.3351], ["Ir", "2a", 0, 0, 0]], "relaxed_in": "r²SCAN", "starting_structure": "a calculated one from the Alexandria database"}, "values": {"sites": {"Rh": {"Vzz_1e21_V_per_m2": -0.37, "asymmetry": 0.0}, "Ir": {"Vzz_1e21_V_per_m2": 1.31, "asymmetry": 0.0, "Vzz_axis": "along c", "isotope": "191Ir", "quadrupole_coupling_size_MHz": 25.8, "highest_NQR_line_MHz": 12.9}}}, "ground_state": {"method": "r²SCAN", "program": "dft", "energy_above_hull_meV_per_atom": 7, "magnetic_order": "none"}, "notes_on_the_results": {"notes": ["By Löwdin's projections in the DFT code, Ir's d orbitals hold 7.82 electrons, and dxy + dx²−y² − (dxz + dyz)/2 − dz² is −0.01, with z along the axis of Vzz. These counts move charge from anions to cations, so they compare only between sites with like neighbours, and to about 0.03 electron. A positive imbalance makes Vzz more positive, but uneven p orbitals, which aren't counted, often outweigh it.", "The gradient at Ir is less sure than the known error says.", "At Rh, a coarser mesh of k-points may change the gradient by up to a quarter, or by 0.04 × 10²¹ V/m² where it is small.", "The remaining notes are on the crystal's structure and ground state.", "The crystal lies 7 meV per atom above another structure of this formula, one from Alexandria in space group Immm."]}, "run_times": {"this_property": ["r²SCAN single point with electric field gradients (3 atoms, 24,696 k-points): 1.8 min on 4 vCPUs (Intel Xeon).", "r²SCAN single point with electric field gradients on a coarser k-mesh as a check (3 atoms, 9,000 k-points): 12 s on 4 vCPUs (Intel Xeon).", "r²SCAN single point (3 atoms, 5,400 k-points): 17 s on 4 vCPUs (AMD EPYC).", "Together these used 9.2 vCPU-minutes."]}}